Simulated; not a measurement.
{"series": "AlN with 4 Mg on cation sites and 4 X on cation sites, in a cell of 48 formula units, as a film at -1% strain", "what_changes": "the element X", "about": "These values are gathered from the members' own records, and the series may have further members that aren't given here. A pair of members is compared in the methods that have both. The methods disagree on it if two put it in opposite orders, each by more than any stated margin, and it's otherwise too close to tell if one is within that margin. Signs are counted likewise. A percentage is null where the mean size is within the margin. Agreement between methods doesn't show that they're right.", "quantities": [{"quantity": "the wurtzite phase's gap, in eV", "methods_and_checks": ["DFT, from structures that the learned potential PET-MAD proposed. Each semilocal functional has its own relaxations, and any other method is a single point on those of r²SCAN+rVV10. A film is a bulk cell, strained from its own composition's stress-free wurtzite phase. The gap counts a defect's level. The nearest checks against measurements follow. The HSE06 gap, against AlScN, AlBN, AlYN and ZnMgO films: 12% off on 13 values (mark 10%); the changes are 39% off; 7 of 8 go the right way. This missed our marks."], "members": [{"member": "Ti", "r²SCAN+rVV10": 2.33, "r²SCAN": 2.33, "PBEsol": 2.03, "LDA": 2.02, "HSE06": 3.25}, {"member": "Zr", "r²SCAN+rVV10": 2.97, "r²SCAN": 2.98, "PBEsol": 2.56, "LDA": 2.55, "HSE06": 3.76}, {"member": "Hf", "r²SCAN+rVV10": 3.18, "r²SCAN": 3.2, "PBEsol": 2.73, "LDA": 2.73, "HSE06": 3.97}, {"member": "Si", "r²SCAN+rVV10": 4.32, "r²SCAN": 4.33, "PBEsol": 3.6, "LDA": 3.85, "HSE06": 5.11}], "agreement": {"margin": 0.03, "all methods": {"on_each_member's_sign": {"agree": 4, "disagree": 0}, "on_each_pair's_order": {"agree": 6, "disagree": 0}}, "r²SCAN against r²SCAN+rVV10": {"on_each_member's_sign": {"agree": 4, "disagree": 0}, "on_each_pair's_order": {"agree": 6, "disagree": 0}, "mean_difference": 0.01, "mean_absolute_difference_as_percent_of_the_mean_size": 0.3, "mean_absolute_difference_in_changes_between_members_as_percent_of_their_mean_size": 1.0}, "PBEsol against r²SCAN+rVV10": {"on_each_member's_sign": {"agree": 4, "disagree": 0}, "on_each_pair's_order": {"agree": 6, "disagree": 0}, "mean_difference": -0.47, "mean_absolute_difference_as_percent_of_the_mean_size": 14.7, "mean_absolute_difference_in_changes_between_members_as_percent_of_their_mean_size": 21.0}, "LDA against r²SCAN+rVV10": {"on_each_member's_sign": {"agree": 4, "disagree": 0}, "on_each_pair's_order": {"agree": 6, "disagree": 0}, "mean_difference": -0.413, "mean_absolute_difference_as_percent_of_the_mean_size": 12.9, "mean_absolute_difference_in_changes_between_members_as_percent_of_their_mean_size": 8.3}, "HSE06 against r²SCAN+rVV10": {"on_each_member's_sign": {"agree": 4, "disagree": 0}, "on_each_pair's_order": {"agree": 6, "disagree": 0}, "mean_difference": 0.822, "mean_absolute_difference_as_percent_of_the_mean_size": 25.7, "mean_absolute_difference_in_changes_between_members_as_percent_of_their_mean_size": 6.3}}}, {"quantity": "the barrier to uniform reversal by the layered hexagonal structure, in meV per formula unit", "methods_and_checks": ["DFT, from structures that the learned potential PET-MAD proposed. Each semilocal functional has its own relaxations, and any other method is a single point on those of r²SCAN+rVV10. A film is a bulk cell, strained from its own composition's stress-free wurtzite phase. A barrier is its top over the starting state, so it leaves out the larger climb from any lower structure on the way. Barriers have no measured values. The nearest checks against measurements follow, for r²SCAN+rVV10. The steepest slope of a uniform reversal's energy against its polarisation, in stress-free cells, against alloy films' coercive fields: 4.0 times as large on 9 values (mark 50%). This missed our marks. In clamped AlScN it's 6 times. Films switch by nuclei and moving walls. That slope's relative changes, against those of coercive fields: the changes are 39% off; 12 of 14 go the right way. This met our marks."], "members": [{"member": "Ti", "r²SCAN+rVV10": 395.1, "r²SCAN": 400.5, "PBEsol": 357.2, "LDA": 361.5, "HSE06": 391.3}, {"member": "Zr", "r²SCAN+rVV10": 396.0, "r²SCAN": 399.5, "PBEsol": 359.0, "LDA": 365.4, "HSE06": 389.2}, {"member": "Hf", "r²SCAN+rVV10": 397.1, "r²SCAN": 401.4, "PBEsol": 361.4, "LDA": 368.0, "HSE06": 394.8}, {"member": "Si", "r²SCAN+rVV10": 498.9, "r²SCAN": 503.0, "PBEsol": 459.3, "LDA": 468.1, "HSE06": 495.2}], "agreement": {"margin": 2.0, "all methods": {"on_each_member's_sign": {"agree": 4, "disagree": 0}, "on_each_pair's_order": {"agree": 3, "disagree": 1, "too_close_to_tell": 2}}, "r²SCAN against r²SCAN+rVV10": {"on_each_member's_sign": {"agree": 4, "disagree": 0}, "on_each_pair's_order": {"agree": 3, "disagree": 0, "too_close_to_tell": 3}, "mean_difference": 4.32, "mean_absolute_difference_as_percent_of_the_mean_size": 1.0, "mean_absolute_difference_in_changes_between_members_as_percent_of_their_mean_size": 1.9}, "PBEsol against r²SCAN+rVV10": {"on_each_member's_sign": {"agree": 4, "disagree": 0}, "on_each_pair's_order": {"agree": 3, "disagree": 0, "too_close_to_tell": 3}, "mean_difference": -37.6, "mean_absolute_difference_as_percent_of_the_mean_size": 8.9, "mean_absolute_difference_in_changes_between_members_as_percent_of_their_mean_size": 4.0}, "LDA against r²SCAN+rVV10": {"on_each_member's_sign": {"agree": 4, "disagree": 0}, "on_each_pair's_order": {"agree": 3, "disagree": 0, "too_close_to_tell": 3}, "mean_difference": -31.0, "mean_absolute_difference_as_percent_of_the_mean_size": 7.4, "mean_absolute_difference_in_changes_between_members_as_percent_of_their_mean_size": 4.4}, "HSE06 against r²SCAN+rVV10": {"on_each_member's_sign": {"agree": 4, "disagree": 0}, "on_each_pair's_order": {"agree": 3, "disagree": 0, "too_close_to_tell": 3}, "mean_difference": -4.15, "mean_absolute_difference_as_percent_of_the_mean_size": 1.0, "mean_absolute_difference_in_changes_between_members_as_percent_of_their_mean_size": 4.4}}}, {"quantity": "the barrier on the lowest free path found, in meV per formula unit", "methods_and_checks": ["DFT, from structures that the learned potential PET-MAD proposed. Each semilocal functional has its own relaxations, and any other method is a single point on those of r²SCAN+rVV10. A film is a bulk cell, strained from its own composition's stress-free wurtzite phase. A barrier is its top over the starting state, so it leaves out the larger climb from any lower structure on the way. On a free path the rows of atoms needn't reverse in step, so its barrier depends on the cell's size. The main method is r²SCAN+rVV10. The other methods have only the saddle that is highest in the main one. Barriers have no measured values. The nearest checks against measurements follow, for r²SCAN+rVV10. The steepest slope of a uniform reversal's energy against its polarisation, in stress-free cells, against alloy films' coercive fields: 4.0 times as large on 9 values (mark 50%). This missed our marks. In clamped AlScN it's 6 times. Films switch by nuclei and moving walls. That slope's relative changes, against those of coercive fields: the changes are 39% off; 12 of 14 go the right way. This met our marks."], "members": [{"member": "Ti", "r²SCAN+rVV10": 83.5, "r²SCAN": 79.9, "PBEsol": 81.2, "LDA": 84.5, "HSE06": 79.9}, {"member": "Zr", "r²SCAN+rVV10": 83.7, "r²SCAN": 79.9, "PBEsol": 81.6, "LDA": 85.2, "HSE06": 80.0}, {"member": "Hf", "r²SCAN+rVV10": 88.5, "r²SCAN": 84.7, "PBEsol": 86.7, "LDA": 90.2, "HSE06": 85.4}, {"member": "Si", "r²SCAN+rVV10": 86.7, "r²SCAN": 82.9, "PBEsol": 84.9, "LDA": 88.4, "HSE06": 83.5}], "agreement": {"margin": 2.0, "all methods": {"on_each_member's_sign": {"agree": 4, "disagree": 0}, "on_each_pair's_order": {"agree": 4, "disagree": 0, "too_close_to_tell": 2}}, "r²SCAN against r²SCAN+rVV10": {"on_each_member's_sign": {"agree": 4, "disagree": 0}, "on_each_pair's_order": {"agree": 4, "disagree": 0, "too_close_to_tell": 2}, "mean_difference": -3.75, "mean_absolute_difference_as_percent_of_the_mean_size": 4.4, "mean_absolute_difference_in_changes_between_members_as_percent_of_their_mean_size": 3.3}, "PBEsol against r²SCAN+rVV10": {"on_each_member's_sign": {"agree": 4, "disagree": 0}, "on_each_pair's_order": {"agree": 4, "disagree": 0, "too_close_to_tell": 2}, "mean_difference": -2.0, "mean_absolute_difference_as_percent_of_the_mean_size": 2.3, "mean_absolute_difference_in_changes_between_members_as_percent_of_their_mean_size": 10.0}, "LDA against r²SCAN+rVV10": {"on_each_member's_sign": {"agree": 4, "disagree": 0}, "on_each_pair's_order": {"agree": 4, "disagree": 0, "too_close_to_tell": 2}, "mean_difference": 1.48, "mean_absolute_difference_as_percent_of_the_mean_size": 1.7, "mean_absolute_difference_in_changes_between_members_as_percent_of_their_mean_size": 12.8}, "HSE06 against r²SCAN+rVV10": {"on_each_member's_sign": {"agree": 4, "disagree": 0}, "on_each_pair's_order": {"agree": 4, "disagree": 0, "too_close_to_tell": 2}, "mean_difference": -3.4, "mean_absolute_difference_as_percent_of_the_mean_size": 4.0, "mean_absolute_difference_in_changes_between_members_as_percent_of_their_mean_size": 12.2}}}, {"quantity": "the polarisation that reverses by the layered hexagonal structure, in μC/cm²", "methods_and_checks": ["DFT, from structures that the learned potential PET-MAD proposed. Each semilocal functional has its own relaxations, and any other method is a single point on those of r²SCAN+rVV10. A film is a bulk cell, strained from its own composition's stress-free wurtzite phase. The nearest checks against measurements follow, for r²SCAN+rVV10. The polarisation, against the remanent one of AlScN, AlBN, AlYN, AlGdN, GaScN and ZnMgO films: 7% off on 15 values (mark 10%); the changes are 37% off; 6 of 6 go the right way. This met our marks."], "members": [{"member": "Ti", "r²SCAN+rVV10": 134.2, "r²SCAN": 134.0, "PBEsol": 133.1, "LDA": 135.2}, {"member": "Zr", "r²SCAN+rVV10": 129.2, "r²SCAN": 129.1, "PBEsol": 128.2, "LDA": 130.0}, {"member": "Hf", "r²SCAN+rVV10": 129.8, "r²SCAN": 129.6, "PBEsol": 128.8, "LDA": 130.8}, {"member": "Si", "r²SCAN+rVV10": 140.0, "r²SCAN": 139.7, "PBEsol": 139.0, "LDA": 141.3}], "agreement": {"margin": 0.3, "all methods": {"on_each_member's_sign": {"agree": 4, "disagree": 0}, "on_each_pair's_order": {"agree": 6, "disagree": 0}}, "r²SCAN against r²SCAN+rVV10": {"on_each_member's_sign": {"agree": 4, "disagree": 0}, "on_each_pair's_order": {"agree": 6, "disagree": 0}, "mean_difference": -0.2, "mean_absolute_difference_as_percent_of_the_mean_size": 0.2, "mean_absolute_difference_in_changes_between_members_as_percent_of_their_mean_size": 1.6}, "PBEsol against r²SCAN+rVV10": {"on_each_member's_sign": {"agree": 4, "disagree": 0}, "on_each_pair's_order": {"agree": 6, "disagree": 0}, "mean_difference": -1.02, "mean_absolute_difference_as_percent_of_the_mean_size": 0.8, "mean_absolute_difference_in_changes_between_members_as_percent_of_their_mean_size": 0.8}, "LDA against r²SCAN+rVV10": {"on_each_member's_sign": {"agree": 4, "disagree": 0}, "on_each_pair's_order": {"agree": 6, "disagree": 0}, "mean_difference": 1.03, "mean_absolute_difference_as_percent_of_the_mean_size": 0.8, "mean_absolute_difference_in_changes_between_members_as_percent_of_their_mean_size": 4.1}}}]}